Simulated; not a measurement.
{"formula": "Cs2Zn2Si8O19", "space_group": "C2", "property": "spin–orbit splittings at the band edges", "method": {"name": "r²SCAN with spin–orbit coupling", "program": "dft", "known_error": "In our tests on 11 semiconductors with no atom heavier than tellurium, r²SCAN's split-off energies were typically 5% under the measured ones (in Carrier and Wei, arXiv:cond-mat/0403409), while its gaps are usually too narrow, and its spin splittings have had only one test against measurement (Sakano et al., arXiv:1205.3005)."}, "notes": ["The bands, and so the gap, were made self-consistent with spin–orbit coupling, with no atom moved.", "Coordinates of k are in the reciprocal axes of the conventional cell.", "The remaining notes are on the crystal's structure and ground state.", "The gap in r²SCAN is typically 20 to 30% too narrow, by our tests."], "values": {"r²SCAN_gap_without_the_coupling_eV": 5.03, "r²SCAN_gap_with_the_coupling_eV": 5.03, "valence_top_at": "near k = (0.83, 0.36, −0.5)", "conduction_bottom_at": "Γ", "valence_spin_splitting_meV": 5, "conduction_spin_splitting_meV": 0, "conduction_spin_splitting_coefficient_α_eV_Å": "under 0.05"}, "structure": {"cell": {"a": 13.953, "b": 5.199, "c": 12.591, "beta": 107.25}, "sites": [["Cs", "4c", 0.1345, 0, 0.1523], ["Zn", "4c", 0.2015, 0.0065, 0.9093], ["Si", "4c", 0.0036, 0.663, 0.3324], ["Si", "4c", 0.0742, 0.5078, 0.9225], ["Si", "4c", 0.1298, 0.169, 0.4306], ["Si", "4c", 0.1949, 0.9044, 0.6521], ["O", "2a", 0, 0.5737, 0], ["O", "4c", 0.0164, 0.6347, 0.8005], ["O", "4c", 0.0503, 0.3997, 0.3929], ["O", "4c", 0.0814, 0.9008, 0.3723], ["O", "4c", 0.0882, 0.2054, 0.9158], ["O", "4c", 0.0978, 0.7194, 0.637], ["O", "4c", 0.1623, 0.1407, 0.5638], ["O", "4c", 0.1809, 0.6599, 0.9705], ["O", "4c", 0.2255, 0.2264, 0.3875], ["O", "4c", 0.2411, 0.9991, 0.7767]], "relaxed_in": "r²SCAN", "starting_structure": "a guess, made by putting other elements into another crystal's structure, and relaxing or resizing it with learned potentials"}, "ground_state": {"method": "r²SCAN", "program": "dft", "energy_above_hull_meV_per_atom": 9, "magnetic_order": "none"}, "notes_on_the_results": {"notes": ["Without the coupling, neither edge is a threefold level that lies clear of the other bands, so no split-off energy is given.", "Spins at the valence edge: the band's two branches lie 5.4 meV apart. The edge is a valley away from the k-points at which time reversal makes them meet, so it has no linear coefficient. Of such points the band comes nearest to the edge at the zone-boundary point k = (0.5, 0.5, −0.5), 39 meV lower, near which its branches part by 2αk, with α of 0.19 eV Å roughly along [0 1 0] and next to nothing across it.", "Spins at the conduction edge: the band's two branches lie within 1 meV of each other. Near Γ they have no splitting that is linear in k, or one with a coefficient under 0.05 eV Å. The fit gives about 0.013, which is too small to be resolved here."]}, "run_times": {"this_property": ["r²SCAN+SOC single point with band energies (31 atoms, 24 k-points, with a search for the band edges over many further k-points): 1.8 min on 16 vCPUs (Intel Xeon)."]}}